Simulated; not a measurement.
{"material": "amorphous Mo₇₈Hf₂₂", "family": "amorphous metals", "design": {"base": "Mo", "second": "Hf", "second_percent": 22, "third": null, "third_percent": 0, "fourth": null, "fourth_percent": 0}, "nominal_atomic_percent": {"Hf": 22.0, "Mo": 78.0}, "method": "One cell of this glass, which learned potentials quenched from the melt and DFT then relaxed. One cell's values scatter about the glass's. So fast a quench leaves more disorder than a real glass has, and the composition may really crystallise or unmix. VASP then calculated the cells in r²SCAN at one k-point, without spin. A cell counts as relaxed if no force is over 0.15 eV/Å. For the moduli, our DFT code relaxed the atoms of this cell further, to a tolerance of 0.01 eV/Å, in r²SCAN at one k-point, at VASP's volume and with spin treated as in VASP. No atom moved by more than 0.03 Å. Our DFT code then relaxed the atoms again under each of six strains, at ±1%. A cell gives no moduli if an atom then moves by over 0.15 Å. One k-point is coarse for a metal, so a finer mesh could move the moduli either way. The moduli are Voigt's averages, an upper bound. Neighbours are counted within the mean of their solid-angle shells, and their means are over the atoms. The mean bond length averages each kind of bond's median. The formation energy is from the elements' crystals and molecules, whose runs had their own cutoff and k-meshes, with no correction.", "check_against_measurements": {"summary": "Against measurements on amorphous metals, this method's mean error, and its root-mean-square error in a change, were: density 3% high and 9% (31 cases); Young's modulus 9% low and 17% (58 cases, and 2 with no value). Over amorphous materials of all sorts, they were 1% high and 2% for 50 bond lengths, and 1% high and 13% for 53 coordination numbers. No formation energy or thermal conductivity was compared. Magnetisations were compared almost only for alloys rich in Fe, Co and Ni. The spins start parallel, so a dilute alloy can keep a moment here and really be no ferromagnet, as Co₄₅Y₅₅ did, with 0.12 T. Moduli for which DFT relaxed the atoms under strain, as here, weren't compared with measurements. In those that were, a learned potential proposed how the atoms shift, which relaxes them less fully, and so gives stiffer values. So this record's method is probably further below measured moduli, on average, than that comparison shows.", "properties": {"density": {"bar": "missed, with an error in a change of 9%, against a bar of 5.5% and 80% for predicting no change", "least_change_taken_as_resolved": "10%"}, "Young's modulus": {"bar": "unchecked", "least_change_taken_as_resolved": "22%"}}}, "atoms_in_the_cell": {"Hf": 22, "Mo": 78}, "density_g_per_cm3": 10.938, "youngs_modulus_gpa": 119.207, "mean_coordination": 12.8, "mean_bond_length_angstrom": 2.953, "formation_energy_ev_per_atom": 0.232, "bulk_modulus_gpa": 193.386, "shear_modulus_gpa": 42.657, "failures": [], "structure_from_the_learned_potential": {"cubic_cell_side_angstrom": 12.011, "positions_angstrom": {"Hf": [[11.286, 10.061, 5.437], [2.901, 5.598, 10.292], [8.986, 12.004, 4.781], [0.276, 0.967, 4.789], [4.814, 3.408, 11.182], [7.255, 9.323, 0.121], [4.783, 3.21, 7.84], [2.403, 10.834, 0.675], [3.39, 1.011, 3.387], [2.608, 1.234, 7.098], [4.123, 10.418, 7.681], [9.355, 5.461, 4.692], [3.993, 8.169, 5.352], [6.111, 5.583, 9.303], [2.848, 3.504, 5.2], [6.275, 8.127, 7.413], [10.01, 8.452, 0.393], [9.87, 2.591, 6.244], [11.872, 4.318, 10.014], [4.419, 6.191, 0.831], [6.426, 5.027, 2.716], [5.1, 8.163, 10.258]], "Mo": [[0.262, 6.527, 11.667], [10.01, 11.874, 7.418], [8.23, 1.184, 1.982], [9.702, 5.632, 11.827], [6.475, 9.761, 5.087], [8.937, 3.958, 1.815], [9.821, 2.502, 8.88], [10.839, 8.053, 3.468], [2.367, 10.767, 5.116], [8.613, 8.452, 4.904], [0.535, 8.573, 1.466], [7.84, 2.906, 4.243], [5.933, 7.913, 2.996], [2.278, 9.505, 9.488], [1.059, 3.494, 3.016], [10.822, 1.156, 1.937], [5.548, 11.772, 1.414], [7.38, 3.724, 11.935], [5.467, 3.283, 4.832], [8.031, 7.717, 9.858], [4.959, 0.852, 9.219], [8.938, 9.358, 7.392], [10.497, 7.19, 9.492], [2.151, 0.034, 9.779], [11.054, 5.909, 2.173], [11.465, 11.251, 0.28], [4.542, 10.509, 3.514], [0.183, 1.9, 8.148], [8.851, 11.619, 0.025], [0.692, 10.754, 2.981], [4.83, 9.14, 1.034], [1.376, 1.36, 1.578], [6.944, 11.272, 7.088], [3.023, 8.466, 2.545], [5.878, 2.387, 1.917], [11.564, 3.719, 0.882], [10.98, 5.2, 7.408], [8.864, 4.897, 9.567], [2.494, 2.592, 9.691], [2.045, 3.813, 0.16], [4.667, 5.506, 6.396], [7.572, 4.339, 6.961], [0.892, 7.012, 8.916], [2.041, 4.345, 7.951], [6.623, 6.535, 5.086], [8.613, 6.654, 7.329], [0.927, 11.324, 7.531], [10.499, 3.049, 3.615], [6.764, 10.415, 9.517], [0.399, 1.66, 11.261], [0.32, 5.569, 4.45], [8.219, 0.438, 9.316], [11.088, 12.008, 9.809], [9.477, 9.967, 9.994], [8.431, 7.193, 2.381], [3.625, 1.238, 0.106], [7.153, 2.865, 9.433], [1.757, 5.986, 1.701], [0.335, 3.531, 6.049], [3.486, 5.854, 3.771], [6.352, 0.633, 4.08], [9.551, 2.285, 11.391], [6.621, 0.961, 11.416], [1.261, 8.073, 4.294], [11.52, 9.456, 8.297], [4.572, 10.812, 10.897], [1.627, 8.867, 6.858], [0.173, 9.263, 10.796], [10.049, 10.472, 2.611], [1.857, 6.22, 6.317], [7.212, 6.379, 0.158], [3.539, 7.232, 8.117], [4.856, 0.695, 5.921], [7.46, 10.362, 2.682], [3.663, 3.597, 2.257], [2.61, 8.07, 11.641], [7.284, 1.813, 6.858], [11.154, 7.446, 6.376]]}}, "structure_relaxed_by_dft": {"cubic_cell_side_angstrom": 12.01, "positions_angstrom": {"Hf": [[11.274, 10.119, 5.435], [2.985, 5.555, 10.23], [8.946, 0.063, 4.946], [0.197, 0.978, 4.891], [4.968, 3.519, 11.369], [7.089, 9.059, 0.116], [4.626, 3.311, 7.833], [2.256, 10.889, 0.51], [3.372, 0.974, 3.372], [2.524, 1.244, 7.075], [4.093, 10.417, 7.615], [9.397, 5.492, 4.698], [4.02, 8.179, 5.298], [6.143, 5.555, 9.284], [2.741, 3.507, 5.179], [6.326, 8.003, 7.307], [9.907, 8.38, 0.447], [9.54, 2.865, 6.814], [0.057, 4.369, 10.044], [4.518, 6.385, 0.719], [6.392, 4.892, 2.45], [5.095, 8.18, 10.13]], "Mo": [[0.292, 6.519, 11.805], [10.094, 11.961, 7.533], [8.233, 1.151, 2.073], [9.732, 5.477, 11.699], [6.565, 9.647, 4.964], [8.964, 3.877, 1.82], [10.061, 2.501, 9.594], [10.7, 8.095, 3.378], [2.364, 10.745, 5.093], [8.643, 8.311, 4.945], [0.464, 8.638, 1.529], [7.815, 3.017, 4.305], [5.91, 7.895, 2.944], [2.221, 9.533, 9.514], [1.004, 3.511, 2.993], [10.929, 1.224, 2.236], [5.664, 11.69, 1.447], [7.735, 3.395, 11.62], [5.338, 3.297, 4.678], [8.065, 7.678, 9.745], [4.968, 0.886, 9.16], [8.846, 9.635, 7.26], [10.576, 7.12, 9.651], [2.222, 0.084, 9.733], [11.034, 5.882, 2.175], [11.344, 11.186, 0.391], [4.694, 10.577, 3.652], [0.166, 1.923, 8.21], [8.644, 11.337, 0.1], [0.846, 10.841, 3.029], [4.627, 9.359, 0.951], [1.42, 1.347, 1.638], [6.914, 11.251, 7.049], [2.983, 8.581, 2.553], [5.924, 2.26, 1.88], [11.568, 3.674, 0.874], [11.206, 5.344, 7.41], [8.918, 4.808, 9.283], [2.553, 2.644, 9.714], [2.146, 3.897, 0.231], [4.556, 5.548, 6.386], [7.12, 4.579, 6.671], [0.934, 7.077, 8.972], [1.937, 4.338, 7.886], [6.567, 6.422, 4.852], [8.708, 6.554, 7.29], [0.912, 11.276, 7.567], [10.487, 3.197, 3.803], [6.779, 10.389, 9.473], [0.556, 1.647, 11.307], [0.331, 5.67, 4.352], [8.246, 0.542, 9.322], [11.104, 11.898, 9.923], [9.426, 9.932, 10.059], [8.347, 6.991, 2.271], [3.663, 1.267, 0.032], [7.137, 2.903, 9.126], [1.869, 6.067, 1.736], [0.149, 3.49, 6.02], [3.568, 5.873, 3.658], [6.399, 0.667, 4.055], [9.684, 1.619, 11.934], [6.605, 0.973, 11.342], [1.267, 8.103, 4.271], [11.39, 9.392, 8.287], [4.623, 10.904, 10.829], [1.622, 8.863, 6.866], [0.114, 9.217, 10.849], [10.245, 10.707, 2.727], [1.843, 6.232, 6.259], [7.272, 6.139, 0.014], [3.544, 7.262, 8.091], [4.807, 0.858, 5.921], [7.698, 10.334, 2.66], [3.683, 3.665, 2.307], [2.56, 8.044, 11.648], [7.022, 1.8, 6.729], [11.169, 7.56, 6.327]]}}, "run_times": ["tight r²SCAN relaxation in our DFT code, 6 runs (100 atoms): 32 to 46 s each on 16 vCPUs (AMD EPYC).", "r²SCAN relaxations in our DFT code at a strain of each sign, 31 runs (100 atoms): 76 to 210 s each on 16 vCPUs (AMD EPYC, Intel Xeon)."]}